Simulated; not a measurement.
{"formula": "Sc", "space_group": "P6_3/mmc", "property": "a first look at the mean thermal expansion and, from orthorhombic up, each axis's", "method": {"name": "quasi-harmonic phonons in a learned potential, starting from the crystal as relaxed in r²SCAN", "program": "the learned potential PET-OMat", "settings": {"potential": "PET-OMat"}, "run_in": "PET-OMat", "by_quantity": ["bulk modulus: PET-OMat, Reuss's bound at 300 K, on a structure that the potential relaxed and DFT didn't", "Grüneisen parameter: PET-OMat, quasi-harmonic to first order, on a structure that the potential relaxed and DFT didn't, at 300 K", "heat capacity: PET-OMat, quasi-harmonic to first order, at constant pressure, on a structure that the potential relaxed and DFT didn't, at 300 K", "linear thermal expansion: PET-OMat, quasi-harmonic to first order, on a structure that the potential relaxed and DFT didn't, at 300 K; a mean over directions"], "in_general": "The potential, not DFT, relaxes the crystal, whose phonons are calculated with it pulled and pushed. Grüneisen's relation gives the expansion, at the volume of 0 K. A potential's phonons can change erratically with strain. Which axis expands most is often wrong. The potential gives the forces and stresses. Our own scripts relax the crystal and take its compliance and force constants by finite differences, phonopy interpolates those, and the scripts sum over the modes.", "caveats": ["This first-order formula was chosen here over the full quasi-harmonic one because it matched measured expansions better, and this crystal may have been among those compared."]}, "values": {"mean_linear_thermal_expansion_at_300_K_by_a_learned_potential_in_10⁻⁶/K": 10.3, "mean_linear_thermal_expansion_from_300_to_1000_K_by_a_learned_potential_in_10⁻⁶/K": null, "mean_Grüneisen_parameter_at_300_K_by_a_learned_potential": 0.97, "thermal_pressure_coefficient_at_300_K_by_a_learned_potential_in_MPa/K": 1.55, "Reuss_bulk_modulus_at_300_K_by_a_learned_potential_in_GPa": "49.4 (and 50.4 at 0 K without vibrations)", "heat_capacity_at_constant_pressure_at_300_K_by_a_learned_potential_in_J/(K·mol_of_atoms)": 24.0, "thermal_expansion_along_a_at_300_K_by_a_learned_potential_in_10⁻⁶/K": 2.5, "thermal_expansion_along_b_at_300_K_by_a_learned_potential_in_10⁻⁶/K": 2.5, "thermal_expansion_along_c_at_300_K_by_a_learned_potential_in_10⁻⁶/K": 26.0}, "structure": {"cell": {"a": 3.287, "c": 5.333}, "sites": [["Sc", "2c", "1/3", "2/3", 0.25]], "relaxed_in": "r²SCAN", "starting_structure": "a measured one from the Crystallography Open Database"}, "notes_on_the_results": {"notes": ["Thermal expansion, quasi-harmonic to first order, in the learned potential PET-OMat, which learned PBE. The potential itself relaxed the crystal, to 24.67 Å³ per atom, and every value here is for that structure, which DFT didn't relax. The phonons are on a dense mesh, with the crystal pulled and pushed a little. The axes are those of its cell in P6_3/mmc, with a = 3.33 and c = 5.14 Å. The values along them are very unsure: the length of our pulls alone can part two equivalent directions by 10 × 10⁻⁶/K, as it did when hcp Zr was treated as orthorhombic. It leaves out electrons, spins, defects, melting and other changes of phase, and any anharmonicity beyond the modes' shift with strain. PET-OMat takes no spins as input, and learned mostly from parallel ones.", "At 300 K the mean linear coefficient is 10.3 × 10⁻⁶/K: 2.5 across c and 26.0 along c. The mean coefficient is 6.8 at 100 K, 9.6 at 200 K, 10.6 at 400 K, 10.7 at 500 K and 10.8 at 700 K. By 1000 K its length along an axis has changed by over 1.7%, beyond which this first-order theory isn't trusted. At face value, and if the crystal stays solid, it gives an average of 10.7 from 300 to 1000 K, which isn't counted as a result. The modes and the stiffness are kept as at 0 K, so a real crystal's coefficient usually rises further when hot.", "At 300 K the coefficient is the mean Grüneisen parameter, 0.97, times the heat capacity, 1.59 J/(K cm³), over three times the bulk modulus, 50.0 GPa by Reuss's bound, all at the volume that zero-point motion gives at 0 K. The first two multiply to the thermal pressure coefficient, by which the pressure rises at fixed volume: 1.55 MPa/K.", "The lowest third of the modes, at 102 cm⁻¹ on average, have a Grüneisen parameter of 0.51, and add 1.9 × 10⁻⁶/K to the mean coefficient. For the middle third (159 cm⁻¹) those are 1.02 and 3.6, and for the highest (198 cm⁻¹) 1.41 and 4.9.", "If the cell were held, the thermal pressure would grow by 1.15 across c and 2.45 along c, in MPa/K. The compliances that turn that into strain, at the volume of 0 K, are S₁₁ + S₁₂ = 11.1, S₁₃ = −4.20 and S₃₃ = 14.5 per TPa.", "Zero-point motion changes the static crystal's volume by +0.40%, and warming to 300 K by a further +0.64%. That takes the bulk modulus from the static crystal's 50.4 GPa to 49.4. The heat capacity at 300 K is 23.8 J/(K·mol of atoms) at constant volume, and 24.0 at constant pressure."], "on_the_method": {"caveats": ["The phonons are on a dense mesh, with the crystal pulled and pushed a little. The axes are those of its cell in P6_3/mmc, with a = 3.33 and c = 5.14 Å. The values along them are very unsure: the length of our pulls alone can part two equivalent directions by 10 × 10⁻⁶/K, as it did when hcp Zr was treated as orthorhombic. It leaves out electrons, spins, defects, melting and other changes of phase, and any anharmonicity beyond the modes' shift with strain."]}}, "run_times": {"this_calculation": ["The learned potential PET-OMat, relaxation (2 atoms): 9 s on 4 vCPUs (AMD EPYC).", "The learned potential PET-OMat, relaxation, and quasi-harmonic phonons in supercells (2-atom unit cell): 19 s on 4 vCPUs (AMD EPYC).", "Together these used 1.9 vCPU-minutes."]}}